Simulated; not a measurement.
{"formula": "C14H12N4PbS2", "space_group": "Pc", "property": "Bader charges", "method": {"name": "r²SCAN+rVV10, with Bader's analysis of the density", "program": "our DFT code", "known_error": "In our tests on over 100 crystals, our DFT code's and VASP's mean charges of an element differed by 0.01 e in the median, and by about 0.3 e at most, in perchlorates, where our DFT code's match a calculation with all the electrons."}, "notes": ["Sites are numbered by element in the order of the structure's list, and are given only where an element's atoms differ by 0.05 e or more.", "A Bader charge is not an oxidation state: in a salt it's usually smaller, and in an alloy it also counts how the atoms share the space.", "Our own script averages the atoms' charges, and gives any maximum of the density on a bond between two like atoms of a non-metal or metalloid to those atoms.", "The values leave out spin–orbit coupling.", "The remaining notes are on the crystal's structure and ground state.", "The gap in r²SCAN+rVV10 is typically 20 to 30% too narrow, by our tests."], "structure": {"cell": {"a": 11.221, "b": 5.608, "c": 14.122, "beta": 118.69}, "sites": [["Pb", "2a", 0.0051, 0.0929, 0.0067], ["C", "2a", 0.1537, 0.4352, 0.7065], ["C", "2a", 0.1479, 0.4552, 0.4426], ["C", "2a", 0.2519, 0.2956, 0.787], ["C", "2a", 0.313, 0.2977, 0.2152], ["C", "2a", 0.3873, 0.3678, 0.8361], ["C", "2a", 0.4176, 0.4244, 0.2974], ["C", "2a", 0.4933, 0.2362, 0.9318], ["C", "2a", 0.4833, 0.303, 0.0341], ["C", "2a", 0.5821, -0.0185, 0.1781], ["C", "2a", 0.5963, 0.195, 0.1337], ["C", "2a", 0.692, 0.1099, 0.7695], ["C", "2a", 0.7232, 0.3051, 0.1844], ["C", "2a", 0.8199, 0.4075, 0.5075], ["C", "2a", 0.828, 0.201, 0.2748], ["N", "2a", 0.0869, 0.3638, 0.9212], ["N", "2a", 0.1826, 0.3637, 0.1709], ["N", "2a", 0.8134, 0.0029, 0.8174], ["N", "2a", 0.8556, 0.4171, 0.9824], ["H", "2a", 0.0473, 0.3865, 0.6705], ["H", "2a", 0.2218, 0.1364, 0.8138], ["H", "2a", 0.3337, 0.1341, 0.1844], ["H", "2a", 0.3845, 0.2463, 0.0237], ["H", "2a", 0.4796, 0.0435, 0.9191], ["H", "2a", 0.5212, 0.3588, 0.3325], ["H", "2a", 0.4862, 0.1142, 0.6417], ["H", "2a", 0.4875, 0.4973, 0.0418], ["H", "2a", 0.5948, 0.2801, 0.9445], ["H", "2a", 0.6841, 0.2739, 0.8068], ["H", "2a", 0.7403, 0.4724, 0.1543], ["H", "2a", 0.9269, 0.2855, 0.3155], ["S", "2a", 0.2266, 0.2026, 0.4653], ["S", "2a", 0.7708, 0.1665, 0.5415]], "relaxed_in": "r²SCAN+rVV10", "starting_structure": "a measured one from the Crystallography Open Database"}, "values": {"mean_charges_e": {"Pb": 1.36, "C": 0.21, "N": -1.38, "H": 0.06, "S": 0.19}, "charges_of_unlike_sites_e": {"C1": 0.54, "C2": 0.5, "C3": -0.03, "C4": 0.53, "C5": -0.01, "C6": -0.04, "C7": 0.02, "C8": 0.03, "C9": -0.04, "C10": -0.02, "C11": 0.54, "C12": -0.04, "C13": 0.49, "C14": 0.53, "N1": -1.42, "N2": -1.34, "N3": -1.34, "N4": -1.43, "H1": 0.08, "H2": 0.09, "H3": 0.06, "H4": 0.03, "H5": 0.04, "H6": 0.07, "H7": 0.07, "H8": 0.04, "H9": 0.04, "H10": 0.09, "H11": 0.09, "H12": 0.09}, "mean_basin_volumes_Å3": {"Pb": 25.3, "C": 10.5, "N": 17.1, "H": 6.6, "S": 31.1}}, "ground_state": {"method": "r²SCAN+rVV10", "program": "our DFT code", "energy_above_hull_meV_per_atom": 222, "magnetic_order": "none"}, "notes_on_the_results": {"notes": ["The basins leave out 2% of the cell, where the density is under 0.001 electrons per bohr³.", "The remaining notes are on the crystal's structure and ground state.", "Its volume ends 6% smaller than in the measured structure from which it began. The calculation leaves out thermal and zero-point expansion."]}, "run_times": {"this_property": ["Our DFT code, r²SCAN+rVV10 single point with Bader charges (66 atoms, 48 k-points): 70 s on 16 vCPUs (AMD EPYC)."]}}